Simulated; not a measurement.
{"formula": "CaRh2GaP", "space_group": "I4mm", "property": "plasma frequency and Fermi velocity", "method": {"name": "r²SCAN", "program": "The DFT code and BoltzTraP2 26.3.1", "known_error": "In our tests on 28 metals, its plasma frequencies missed the measured ones by 13% in the median and were mostly too high, most of all in the magnets Fe and FeSn, at 1.7 and 2.6 times the measured."}, "notes": ["BoltzTraP2 interpolated the bands from 264 irreducible k-points. The sums over the Fermi surface are at 300 K, without spin–orbit coupling. The plasma frequency is Drude's, unscreened. All electrons are taken to have one mean free path λ, which isn't calculated. Correlations that make electrons heavier are left out."], "values": {"plasma_frequency_eV": 4.23, "rms_fermi_velocity_1e5_m_per_s": 6.58, "resistivity_times_mean_free_path_1e-16_ohm_m2": 18.4, "lowest_plasma_frequency_eV": 3.81, "highest_plasma_frequency_eV": 4.97, "resistivity_times_mean_free_path_along_best_axis_1e-16_ohm_m2": 15.1, "resistivity_times_mean_free_path_along_worst_axis_1e-16_ohm_m2": 20.7}, "structure": {"cell": {"a": 4.07, "c": 10.199}, "sites": [["Ca", "2a", 0, 0, 0], ["Rh", "4b", 0, 0.5, 0.2371], ["Ga", "2a", 0, 0, 0.3762], ["P", "2a", 0, 0, 0.6278]], "relaxed_in": "r²SCAN", "starting_structure": "a calculated one from the Open Quantum Materials Database"}, "ground_state": {"method": "r²SCAN", "program": "dft", "energy_above_hull_meV_per_atom": 0, "magnetic_order": "none"}, "notes_on_the_results": {"notes": ["The plasma frequency is 3.81 eV in the ab plane and 4.97 along c, with a root mean square of 4.23. On their own k-mesh, these sums have 0.27 states per eV and atom at the Fermi level.", "The resistivity times λ is 20.7 × 10⁻¹⁶ Ω m² in the ab plane and 15.1 along c, with a harmonic mean of 18.4."]}, "run_times": {"this_property": ["r²SCAN single point with band energies, 3 runs (5 atoms, 512 k-points): from 15 s (bands at 89 k-points) to 35 s (bands at 320 k-points) on 4 vCPUs (AMD EPYC), summing to 72 s.", "BoltzTraP2, band interpolation and Boltzmann transport, 2 runs (5 atoms, 4 bands): 5 s (89 irreducible k-points) and 6 s (264 irreducible k-points) on 4 vCPUs (AMD EPYC).", "Together these used 5.5 vCPU-minutes."]}}